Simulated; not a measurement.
{"formula": "Bi4Se3S3", "space_group": "Pmc2_1", "property": "point defect", "of": {"defect": "interstitial H"}, "method": {"name": "DD-RSH-CAM supercell at one k-point, with the atoms held where r²SCAN+rVV10 left them after a search in PBEsol, and corrected for its size", "program": "VASP 6.6.1, with our DFT code for the band gap and the permittivities, and pydefect 0.10.1 for the correction", "known_error": "Hydrogen's levels were 0.13 eV from measured ones on average in eight semiconductors."}, "notes": ["Charges from +1 to −1 were calculated, in a supercell of 60 atoms whose images lie 11.3 Å apart. There, at one mean-value k-point, away from Γ, VASP relaxed twelve defect structures with PBEsol, and then, with r²SCAN+rVV10, the best at each charge that the defect held. A relaxation stops, often at its first step in the second functional, once it is predicted to gain under 4 meV more in the first or 8 meV in the second, and that gain is counted. One that runs out of steps may have up to 50 meV left. The size correction (after Kumagai and Oba) uses a static permittivity of 20 to 107 by axis.", "Only its likeliest places were calculated, so a lower one may have been missed. Only the nearest neighbours are listed, so longer bonds may be left out.", "The remaining notes are on the crystal's structure and ground state.", "Without spin–orbit coupling, the gap in r²SCAN+rVV10 of a compound of Pb, Bi or Po can be far wider than the real one, as it is in PbTe and Bi₂Te₃.", "With spin–orbit coupling a gap in r²SCAN+rVV10 is usually too narrow, so it needn't be nearer the real one than the gap without."], "caution": "Some of these results are doubtful; see the notes after them.", "structure": {"cell": {"a": 4.062, "b": 11.312, "c": 11.572}, "sites": [["Bi", "2a", 0, 0.0877, 0], ["Bi", "2a", 0, 0.2911, 0.3265], ["Bi", "2b", 0.5, 0.2114, 0.6505], ["Bi", "2b", 0.5, 0.4215, 0.9702], ["Se", "2a", 0, 0.0469, 0.7099], ["Se", "2a", 0, 0.3846, 0.5433], ["Se", "2b", 0.5, 0.1177, 0.4337], ["S", "2a", 0, 0.3075, 0.8651], ["S", "2b", 0.5, 0.1991, 0.1063], ["S", "2b", 0.5, 0.4456, 0.2738]], "relaxed_in": "r²SCAN+rVV10", "starting_structure": "a calculated one from the Materials Project"}, "values": {"host_band_gap_eV": 1.61, "stable_charges": [1, -1], "further_charges_may_be_stable": true, "transition_levels": [{"charges": "+1/-1", "above_valence_band_eV": 1.59, "below_conduction_band_eV": 0.02}]}, "ground_state": {"method": "r²SCAN+rVV10", "program": "our DFT code", "energy_above_hull_meV_per_atom": 11, "magnetic_order": "none"}, "notes_on_the_results": {"notes": ["VASP then ran DD-RSH-CAM on two of the defect's structures and on the perfect cell, with the atoms held. Those are the states that were stable in r²SCAN or might become so, and the hybrid hasn't tested any other charge. The valence-band top is the perfect cell's highest level, moved by r²SCAN's step from its k-point to the true top, and the gap of 1.6 eV is DD-RSH-CAM's by our DFT code. These values leave out spin–orbit coupling, which narrows the ground state's gap by 0.51 eV. DD-RSH-CAM's share of exact exchange falls from 100% at short range to 7% at long range, which is the inverse of the crystal's electronic permittivity, and is half way between at 0.4 Å.", "As the Fermi level rises through the gap, the defect's charge goes from +1 to −1. (+1/−1) lies 1.59 eV above the valence-band top and 0.02 eV below the conduction-band bottom. It takes more than one electron at once, but there the charge 0 lies 0.02 eV higher by a hydrogen-like estimate, so near that a negative U isn't shown.", "Counting from the valence-band top, the study from r²SCAN+rVV10's energies, in HSE06's gap of 1.7 eV, has (+1/−1) at 1.47 eV. That puts (+1/−1) 0.21 eV below HSE06's conduction-band bottom.", "At a charge of +1, it has 1 S at 1.36 Å. At a charge of −1, it has 2 Bi at 1.96 to 2.36 Å.", "The level (+1/−1) lies so near the conduction-band bottom that the charge −1 may not be stable."]}, "run_times": {"this_property": ["Our DFT code, r²SCAN DFPT permittivity and Born charges with their ground state (20 atoms, 40 k-points, further k-points of its own for the field's response): 3.5 min on 16 vCPUs (AMD EPYC).", "Our DFT code, RPA@r²SCAN dielectric matrix at one q-point with its ground state (20 atoms, 2 k-points, 2,218 empty bands, 100 eV screening cutoff): 2.3 min on 16 vCPUs (AMD EPYC).", "Our DFT code, DD-RSH-CAM single point (20 atoms, 32 k-points): 2.3 min on 32 vCPUs (AMD EPYC).", "Our DFT code, DD-RSH-CAM's screened stand-in single point with band energies (20 atoms, 32 k-points, bands at 3 k-points): 4.4 min on 32 vCPUs (AMD EPYC).", "Our DFT code, r²SCAN single point, 2 runs (20 atoms): 25 s (20 k-points) and 49 s (84 k-points) on 4 vCPUs (AMD EPYC).", "Our DFT code, r²SCAN single point with band energies, 2 runs (20 atoms, 20 k-points): 19 s (bands at 18 k-points) and 28 s (bands at 59 k-points) on 16 vCPUs (AMD EPYC).", "Our DFT code, r²SCAN single point with band energies, 2 runs (20 atoms): 31 s (20 k-points, bands at 7 k-points) and 41 s (63 k-points, bands at 4 k-points) on 4 vCPUs (AMD EPYC).", "Our DFT code, HSE06 single point with band energies (20 atoms, 32 k-points, bands at 3 k-points): 3.5 min on 32 vCPUs (AMD EPYC).", "Our DFT code, r²SCAN DFPT Γ-point phonons, permittivity and Born charges with their ground state (20 atoms, 40 k-points, further k-points of its own for the field's response): 5.7 min on 16 vCPUs (AMD EPYC).", "pydefect, finite-size charge corrections, 14 runs: 2 to 5 s each on 4 vCPUs, summing to 41 s.", "Its runs, timed or not, include those on the perfect crystal, and the semilocal search for the defect's structures."]}}